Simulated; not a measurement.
{"formula": "CdBr2", "space_group": "R-3m", "property": "one free layer's structure and bands, and the energy to peel it off the crystal", "method": {"name": "r²SCAN+rVV10, with HSE06 for the gap that is marked so", "program": "dft", "known_error": "In our tests its exfoliation energies lay within the wide scatter of measurements for three crystals and 35% under the one measurement for a fourth, the gaps of 11 monolayers were on average a fifth narrower than tunnelling spectra give on a substrate (which itself narrows them), and the ionisation energies of three dichalcogenides were within 0.15 eV of the usual values on a substrate, so that with the narrow gaps their affinities came out 0.4 to 0.6 eV too large, while wide-gap BN's ionisation energy was 1.5 eV too small. Those tests were all without HSE06."}, "notes": ["The layer's values leave out spin–orbit coupling.", "The shortest contact between the crystal's layers is Br–Br.", "The layer was relaxed with about 14 Å of vacuum between its images, keeping its symmetry, and wasn't tested for distortions or unstable vibrations. Its cell is converged to about 0.3% by its stress, with any steps made between relaxations in fixed cells.", "The space group and the ground state are the bulk crystal's, as are the sizes of the errors in the later notes, though their warnings about the method hold for the layer too.", "The remaining notes are on the crystal's structure and ground state.", "The gap of a halide in r²SCAN+rVV10 is typically 25 to 35% too narrow, by our tests."], "caution": "Some of these results are doubtful; see the notes after them.", "values": {"exfoliation_energy_meV_per_Å2": 12.3, "exfoliation_energy_meV_per_atom": 56, "layer_band_gap_eV": 3.98, "layer_gap_is_direct": true, "layer_valence_top_at": "Γ", "layer_conduction_bottom_at": "Γ", "layer_band_gap_hse06_eV": 4.57, "layer_ionisation_energy_eV": 7.59, "layer_electron_affinity_eV": 3.61, "layer_magnetic_order": "none", "layer_thickness_between_outermost_nuclei_Å": 3.14, "layer_strain_when_freed_percent": 0.0, "layer_spacing_in_the_crystal_Å": 6.29, "shortest_contact_between_layers_Å": 3.91}, "structure": {"free_layer": {"layer_group_in_its_standard_setting": "p-3m1", "cell": {"a": 3.981, "b": 3.981, "gamma": 120.0}, "columns": ["element", "x", "y", "height_Å"], "atoms": [["Cd", 0.0, 0.0, 0.0], ["Br", 0.3333, 0.6667, -1.57], ["Br", 0.6667, 0.3333, 1.57]], "relaxed_in": "r²SCAN+rVV10"}, "bulk_crystal": {"cell": {"a": 3.981, "c": 18.869}, "sites": [["Cd", "3a", 0, 0, 0], ["Br", "6c", 0, 0, 0.2503]], "relaxed_in": "r²SCAN+rVV10", "starting_structure": "a calculated one from the Materials Project"}}, "ground_state": {"method": "r²SCAN+rVV10", "program": "dft", "energy_above_hull_meV_per_atom": 0, "magnetic_order": "none"}, "notes_on_the_results": {"notes": ["Where the edges lie is less sure than the gap, since other valleys may come close.", "In HSE06, by the DFT code, at the same positions and without spin–orbit coupling, the layer's gap is 4.57 eV, direct or nearly so. The crystal's gap in HSE06 is 4.02 eV."]}, "run_times": {"this_property": ["r²SCAN+rVV10 single point, 6 runs (3 atoms): from 6 s (36 k-points, cell with vacuum) to 9 s (180 k-points) on 4 vCPUs (AMD EPYC), summing to 42 s.", "r²SCAN+rVV10 relaxation in a fixed cell, 2 runs (3 atoms, 36 k-points, cell with vacuum, 3 steps): 7 to 8 s each on 4 vCPUs (AMD EPYC).", "r²SCAN+rVV10 single point with band energies, 2 runs (3 atoms, 36 k-points, cell with vacuum): 10 s (bands at 55 k-points) and 10 s (bands at 42 k-points) on 4 vCPUs (AMD EPYC).", "HSE06 single point with band energies, 2 runs (3 atoms): 7 s (64 k-points, bands at 3 k-points) and 11 s (36 k-points, bands at 4 k-points, cell with vacuum) on 16 vCPUs (AMD EPYC).", "Together these used 9.9 vCPU-minutes."]}}